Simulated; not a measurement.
{"formula": "Pt2Zn3Sn2", "space_group": "P6_3/mmc", "property": "Mössbauer parameters", "of": {"nucleus": "119Sn"}, "method": {"name": "r²SCAN", "program": "dft", "known_error": "In our tests its isomer shifts missed 27 measured ones by 0.12 mm/s on average, and its splittings were typically a quarter off, and too large for tin(II)."}, "notes": ["The parameters are for atoms at rest. Velocities are for the γ ray of 23.87 keV. The splitting has the sign of eQVzz, for the excited level's tabulated quadrupole moment Q of −132 mb (Stone, IAEA, INDC(NDS)-0833, 2021).", "The isomer shift is against CaSnO₃ or SnO₂, from the density at the nucleus by a straight line that is fitted to the measured shifts of 27 sites. How well it ranks similar crystals hasn't been tested.", "Spin–orbit coupling is left out, which can move the gradients at and beside Pt and Sn. In our tests it moved some heavy elements' by next to nothing, and Bi's in Bi₂Se₃ by over half."], "values": {"sites": {"Sn": {"isomer_shift_mm_per_s": 1.78, "quadrupole_splitting_mm_per_s": 0.15, "Vzz_1e21_V_per_m2": -1.8, "asymmetry": 0, "Vzz_axis": "along c (towards a neighbouring Pt)"}}}, "structure": {"cell": {"a": 4.341, "c": 15.566}, "sites": [["Pt", "2a", 0, 0, 0], ["Pt", "2c", "1/3", "2/3", 0.25], ["Zn", "2d", "1/3", "2/3", 0.75], ["Zn", "4e", 0, 0, 0.1689], ["Sn", "4f", "1/3", "2/3", 0.0725]], "relaxed_in": "r²SCAN", "starting_structure": "a calculated one from the Materials Project"}, "ground_state": {"method": "r²SCAN", "program": "dft", "energy_above_hull_meV_per_atom": 0, "magnetic_order": "none"}, "notes_on_the_results": {"notes": ["At Sn, a coarser mesh of k-points changes the quadrupole splitting by 0.01 mm/s.", "By Löwdin's projections, Sn's valence shell holds 1.55 s and 2.97 p electrons, of which the p orbital along the axis of Vzz holds 1.00 electrons, and the two across it 0.98 each on average. These counts move charge from anions to cations, so they compare only between sites with like neighbours, and to about 0.03 electron. In our tests an imbalance of under 0.2 electron followed the gradient poorly. In a few test crystals an s electron was worth about +3.6 mm/s of shift, and a p electron −0.4."]}, "run_times": {"this_property": ["r²SCAN single point with electric field gradients (14 atoms, 900 k-points): 14 s on 16 vCPUs (AMD EPYC).", "r²SCAN single point with electric field gradients (14 atoms, 576 k-points): 28 s on 4 vCPUs (AMD EPYC).", "r²SCAN single point (14 atoms, 576 k-points): 50 s on 4 vCPUs (AMD EPYC).", "Together these used 8.9 vCPU-minutes."]}}